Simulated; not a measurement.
{"formula": "MgBeSn2P4", "space_group": "I-4", "property": "surface energy and band edges", "of": {"face": "(1 1 2)", "terminations": ["P, with 3 P at 0.29 Å beneath it as cut", "MgBeSn2, with 3 P at 0.74 Å beneath it as cut"]}, "method": {"name": "r²SCAN on a slab", "program": "dft"}, "notes": ["The cut breaks 3.6 Sn–P (2.51 to 2.54 Å), 1.8 Be–P (2.22 Å) and 1.8 Mg–P (2.51 Å) bonds per nm², for the two new faces together.", "The slab's two sides differ, so its energy and stress are their means, and any pair of numbers is in the order of the terminations.", "The slab is bare and stoichiometric. A learned potential (PET-OMat) chose its cut.", "The values leave out spin–orbit coupling.", "The remaining notes are on the crystal's structure and ground state.", "The gap in r²SCAN is typically 20 to 30% too narrow, by our tests."], "caution": "Some of these results are doubtful; see the notes after them.", "structure": {"cell": {"a": 5.613, "c": 11.34}, "sites": [["Mg", "2a", 0, 0, 0], ["Be", "2c", 0, 0.5, 0.25], ["Sn", "2b", 0, 0, 0.5], ["Sn", "2d", 0, 0.5, 0.75], ["P", "8g", 0.2251, 0.2739, 0.1346]], "relaxed_in": "r²SCAN", "starting_structure": "a calculated one from the Open Quantum Materials Database", "slab": {"atoms": 48, "thickness_A": 19.5, "surface_cell": {"a": 6.92, "b": 7.94, "gamma": 90.0}}}, "values": {"mean_surface_energy_J_per_m2": null, "ionisation_energy_eV": null, "electron_affinity_eV": null}, "ground_state": {"method": "r²SCAN", "program": "dft", "energy_above_hull_meV_per_atom": 30, "magnetic_order": "none"}, "notes_on_the_results": {"notes": ["As cut, the slab has an electric field inside, from a polar cut or from charge that passes between its sides, and it wasn't relaxed. Another termination of this face needn't have one. Such a field tilts a slab's levels, and makes its energy depend on its thickness. So its figures are unreliable, and none is given as a value."], "on_the_method": {"known_error": "None applies, since it gives no value."}}, "run_times": {"this_property": ["The learned potential PET-OMat, first guess at the structure, which DFT may not use (8 atoms): 7 s on 4 vCPUs (Intel Xeon).", "The learned potential PET-OMat, screening and relaxations of candidate slabs, 5 runs (at most 128 atoms): from 52 s (1 face) to 5.1 min (14 faces) on 16 vCPUs, summing to 9.7 min.", "r²SCAN single point, 23 runs: from 15 s (40 atoms, 9 k-points, cell with vacuum) to 3.1 min (64 atoms, 48 k-points, cell with vacuum) on 16 vCPUs (Intel Xeon), summing to 28 min.", "r²SCAN single point, 4 runs: from 13 s (8 atoms, 72 k-points) to 25 s (16 atoms, 40 k-points) on 4 vCPUs (Intel Xeon), summing to 76 s.", "r²SCAN single point, 4 runs: from 10 s (8 atoms, 63 k-points) to 71 s (8 atoms, 1,040 k-points) on 4 vCPUs, summing to 2.4 min.", "r²SCAN relaxation in a fixed cell (24 atoms, 9 k-points, cell with vacuum, 6 steps): 82 s on 4 vCPUs (Intel Xeon Platinum 8488C).", "r²SCAN relaxation in a fixed cell, 7 runs (cell with vacuum): from 39 s (40 atoms, 9 k-points, 7 steps) to 3.4 min (48 atoms, 24 k-points, 7 steps) on 16 vCPUs, summing to 13 min.", "r²SCAN single point with band energies (40 atoms, 9 k-points, bands at 20 k-points, cell with vacuum): 27 s on 16 vCPUs (Intel Xeon).", "r²SCAN single point with band energies, 2 runs (8 atoms, bands at 1 k-point): 9 s (75 k-points) and 9 s (4×4×4 k-mesh) on 4 vCPUs (Intel Xeon).", "HSE06 single point with band energies (8 atoms, 75 k-points, bands at 3 k-points): 16 s on 16 vCPUs (AMD EPYC).", "HSE06 single point, 3 runs (cell with vacuum): from 23 s (24 atoms, 4 k-points) to 2.8 min (48 atoms, 6 k-points) on 16 vCPUs (Intel Xeon), summing to 4.4 min.", "Together these used 15 vCPU-hours.", "These runs were for 7 cuts of its faces together."]}}